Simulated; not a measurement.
{"formula": "RbKSnSe3", "space_group": "P-1", "property": "orbital make-up of the electronic states", "method": {"name": "r²SCAN+rVV10, with Löwdin's projections of the states", "program": "our DFT code", "known_error": "In our tests on 61 crystals, our DFT code and VASP agreed within 0.05 eV on a centre and 1 point on a share nine times in ten, but another choice of orbitals often changes a share by 10 to 60% of itself, and typically moves a centre by 0.1 eV, or by 0.3 for an early metal's d and 0.7 for a metal's p."}, "notes": ["Our DFT code projects the states on free atoms' orbitals, made orthogonal by Löwdin's method, and our own script averages over energy, so counts and shares are approximate.", "A shell's centre is the mean energy of the middle 80% of its filled states, over all its element's atoms, and its marks are the means around their 10% and 90% points. Its count includes its share of the bonds, so a formally empty shell has one too.", "Energies are from the valence-band top, and states are counted down to −17 eV. A shell may have gaps between its marks, so its centre is a mean and needn't be a level. Weight in a distant band can pull a mark far out, and the centre too.", "The shares of the highest filled and the lowest empty state are means over any states that are degenerate with them. Those within 0.3 eV can differ, since a flatter band nearby can outweigh that state.", "The rest of the states lies in shells that aren't named, such as most elements' outer s, or in no orbital, as between the atoms. At the lowest empty state it is so large that the named shells are a poor description. Most metals' empty p shells aren't projected on, so their neighbours' counts and shares take in part of that weight.", "These states are calculated without spin–orbit coupling, which would split Rb 4p, Se 4p and Sn 5p.", "The remaining notes are on the crystal's structure and ground state.", "The gap in r²SCAN+rVV10 is typically 20 to 30% too narrow, by our tests."], "structure": {"cell": {"a": 6.997, "b": 7.727, "c": 8.654, "alpha": 75.77, "beta": 74.21, "gamma": 66.92}, "sites": [["Rb", "2i", 0.1409, 0.4703, 0.1874], ["K", "2i", 0.3999, 0.7939, 0.3864], ["Sn", "2i", 0.1487, 0.9339, 0.8072], ["Se", "2i", 0.1404, 0.1828, 0.5641], ["Se", "2i", 0.2324, 0.0429, 0.0378], ["Se", "2i", 0.3504, 0.5965, 0.7767]], "relaxed_in": "r²SCAN+rVV10", "starting_structure": "a calculated one from the Open Quantum Materials Database"}, "values": {"filled_shells": {"Rb 4p": {"electrons_per_atom": 6.0, "centre_eV": -10.11, "lower_mark_eV": -10.2, "upper_mark_eV": -10.0}, "K 3p": {"electrons_per_atom": 6.0, "centre_eV": -12.96, "lower_mark_eV": -13.1, "upper_mark_eV": -12.7}, "Sn 5s": {"electrons_per_atom": 1.2, "centre_eV": -7.49, "lower_mark_eV": -12.9, "upper_mark_eV": -5.8}, "Sn 5p": {"electrons_per_atom": 2.1, "centre_eV": null, "lower_mark_eV": null, "upper_mark_eV": -1.8}, "Se 4p": {"electrons_per_atom": 4.8, "centre_eV": -1.22, "lower_mark_eV": -3.8, "upper_mark_eV": -0.2}}, "shares_within_0.3_eV_of_the_valence_band_top_percent": {"Se 4p": 97, "the rest": 2}, "shares_within_0.3_eV_of_the_conduction_band_bottom_percent": {"Se 4p": 50, "Sn 5s": 30, "Sn 5p": 4, "the rest": 15}, "shares_of_the_highest_filled_state_percent": {"Se 4p": 97, "Sn 5p": 1, "the rest": 2}, "shares_of_the_lowest_empty_state_percent": {"Se 4p": 37, "Sn 5s": 18, "the rest": 45}}, "ground_state": {"method": "r²SCAN+rVV10", "program": "our DFT code", "energy_above_hull_meV_per_atom": 2, "magnetic_order": "none"}, "notes_on_the_results": {"notes": ["Part of Sn 5p lies far down, among the s bands, which pull its lower mark down to −11.9 eV, and can pull its centre too, which comes out at −4.52 eV, so neither is given as a value.", "The highest energy at which Rb 4p holds most of the states is −9.91 eV, and the next band begins 3.45 eV above that. The highest energy at which K 3p holds most of the states is −12.76 eV, and the next band begins 0.50 eV above that."]}, "run_times": {"this_property": ["Our DFT code, r²SCAN+rVV10 single point with density of states (12 atoms, 48 k-points, 504-point k-mesh for the density of states): 1.7 min on 16 vCPUs (Intel Xeon)."]}}